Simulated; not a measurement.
{"formula": "Ru4H3BC12O12", "space_group": "Cm", "property": "refractive index and optical absorption", "method": {"name": "r²SCAN+rVV10 by independent particles, moved to HSE06's gap, without excitons, local fields, phonons or spin–orbit coupling", "program": "dft", "known_error": "In our tests on three crystals of molecules or rare-gas atoms the refractive index was 6 to 9% too high, partly because their relaxed cells are denser than the measured ones."}, "notes": ["If this gap lies between the filled and the empty d levels of Ru, excitations within that shell can absorb light far below it.", "The onsets rest on HSE06's gap, which is too narrow in such crystals, and leave out excitons, which lower a real edge and so take back much of that error, or reverse it. In our two tests, that gap lay 0.3 and 0.4 eV above the measured edge of absorption.", "Coordinates of k are in the reciprocal axes of the conventional cell.", "The remaining notes are on the crystal's structure and ground state.", "In a crystal of molecules, the gap in r²SCAN+rVV10 was typically 35 to 45% narrower than by G₀W₀ in our tests."], "values": {"refractive_index_at_long_wavelengths": 2.05, "electronic_permittivity": 4.21, "refractive_index_at_589_nm": 2.15, "refractive_index_at_589_nm_by_polarisation": {"along b": 2.07, "along c": 2.08, "perpendicular to the bc plane": 2.3}, "birefringence_at_long_wavelengths": 0.158, "birefringence_at_589_nm": 0.228, "abbe_number": 13, "onset_of_direct_absorption_at_1_per_μm_eV": 3.58, "onset_above_band_gap_eV": 0.02, "onset_of_direct_absorption_at_10_per_μm_eV": 3.58, "direct_absorption_at_589_nm_per_μm": 0, "efficiency_of_an_ideal_solar_cell_0.5_μm_thick_by_direct_absorption_percent": 0.8}, "structure": {"cell": {"a": 10.231, "b": 15.39, "c": 6.317, "beta": 112.22}, "sites": [["Ru", "2a", 0, 0, 0], ["Ru", "2a", 0.4412, 0, 0.2861], ["Ru", "4b", 0.2176, 0.0949, 0.3391], ["H", "2a", 0.1226, 0, 0.8659], ["H", "2a", 0.2107, 0, 0.5108], ["H", "2a", 0.3248, 0, 0.9979], ["B", "2a", 0.2211, 0, 0.0829], ["C", "2a", 0.5404, 0, 0.6062], ["C", "2a", 0.8981, 0, 0.1952], ["C", "4b", 0.0509, 0.4062, 0.2439], ["C", "4b", 0.0661, 0.1515, 0.3908], ["C", "4b", 0.2288, 0.178, 0.127], ["C", "4b", 0.3626, 0.145, 0.6], ["C", "4b", 0.388, 0.4085, 0.8159], ["O", "2a", 0.6011, 0, 0.8005], ["O", "2a", 0.8378, 0, 0.3154], ["O", "4b", 0.1174, 0.3493, 0.2254], ["O", "4b", 0.2368, 0.2236, -0.0105], ["O", "4b", 0.3157, 0.3554, 0.7069], ["O", "4b", 0.4471, 0.1781, 0.7528], ["O", "4b", 0.4788, 0.309, 0.4174]], "relaxed_in": "r²SCAN+rVV10", "starting_structure": "a measured one from the Crystallography Open Database"}, "ground_state": {"method": "r²SCAN+rVV10", "program": "dft", "energy_above_hull_meV_per_atom": 326, "magnetic_order": "none"}, "notes_on_the_results": {"notes": ["Every transition is moved up by 0.70 eV, which makes the least direct gap 3.58 eV, as in HSE06. That is also its band gap, to within 0.02 eV.", "The transition across r²SCAN+rVV10's least direct gap, at a point near k = (0.43, 0, −0.44), is allowed: its Kane energy 2|p|²/m is 1.07 eV, as a mean over polarisations.", "Some polarisation reaches 1 per μm at 3.58 eV, and each has done so by 4.21 eV. But they don't all reach it at once until 4.56 eV.", "Up to 11 eV, the mean ε₂, smoothed by 0.1 eV, has peaks of 4.6 at 3.7 eV, 4.8 at 4.7 eV, 8.7 at 6.8 eV and 1.6 at 9.0 eV.", "The remaining notes are on the crystal's structure and ground state.", "Its volume ends 6% smaller than in the measured structure from which it began. The calculation leaves out thermal and zero-point expansion."]}, "run_times": {"this_property": ["HSE06 single point with band energies (32 atoms, 24 k-points, bands at 6 k-points): 1.7 min on 16 vCPUs (Intel Xeon).", "r²SCAN+rVV10 single point with independent-particle optics (32 atoms, 45 k-points, 213 bands, k·p interpolation between the k-points): 63 s on 16 vCPUs (Intel Xeon).", "r²SCAN+rVV10 single point with independent-particle optics (32 atoms, 45 k-points, 1 k-point for the optics, 71 empty bands): 55 s on 16 vCPUs (Intel Xeon).", "Together these used 59 vCPU-minutes."]}}